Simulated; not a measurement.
{"formula": "Ca2PaF11", "space_group": "Ibam", "property": "relaxed structure and formation energy", "method": {"name": "r²SCAN", "program": "dft", "known_error": "On compounds of Pa to Cm in our tests, with or without rVV10, it missed over 50 measured formation enthalpies by 0.07 to 0.08 eV per atom and 147 volumes by 2.2% on average. Its competing phases and elements may have used any of our builds. Put on one zero, their energies agreed within 0.13 meV per atom in nine of ten, but about one magnetic run in fifty ended in another state."}, "notes": ["A learned potential took the relaxation's first steps, and DFT finished it. No distortion of lower symmetry was looked for, except any that an order of spins or orbitals brings, so the crystal may be unstable against one.", "The values with spin–orbit coupling rest on a further run, with no atom moved. All the others leave it out. With Pa to Cm we haven't tested the coupling's effect on the formation energy against measurement, and it can differ much between functionals and between programs.", "The hull is built from a list of measured and predicted phases of these elements, in the same method. Most of those were relaxed by a learned potential and then loosely by DFT, which in a few left the potential's cell as it was.", "In our tests the cohesive energies of Th to Cm missed by up to 1 eV per atom.", "A label such as F1 counts that element's sites, in the structure's order.", "The formation energy is relative to fcc Ca, tetragonal Pa and F₂ molecules.", "Our list of phases has no other structure of this formula, so none was compared.", "Few compounds of Pa have been made, so a missing competing phase is likelier than usual.", "DFT overbinds the F₃⁻ ion. In our test of the free ion, F⁻ and F₂ bind by 1.03 eV in CCSD(T), but by 1.76 in r²SCAN and 1.24 in HSE06. So a crystal that holds it can seem more stable than it is, by about that difference for each ion. In our tests on three salts of Br₃⁻ and I₃⁻, which are measured from the solid halogens, r²SCAN and HSE06 differed by under 0.1 eV, against 0.6 to 0.7 for those of F₃⁻.", "Protactinium has no stable isotope, so this crystal is radioactive.", "Where empty 5f levels set the gap, that in r²SCAN can be far narrower than a hybrid functional's, and we haven't tested it against measurement."], "values": {"formation_energy_eV_per_atom": -3.502, "energy_above_hull_meV_per_atom": 50, "cohesive_energy_eV_per_atom": 4.95, "band_gap_eV": 2.17, "gap_is_direct": true, "least_direct_gap_eV": 2.17, "density_g_per_cm3": 3.58, "volume_Å3_per_atom": 17.25, "magnetic_order": "none", "formation_energy_with_spin_orbit_eV_per_atom": -3.511, "band_gap_with_spin_orbit_eV": 2.17, "least_direct_gap_with_spin_orbit_eV": 2.17, "dimensions_of_bonding": 3, "is_polar": false, "nearest_neighbours_Å": {"F–F": 1.7, "Pa–F": 2.2, "Ca–F": 2.23}, "neighbours": {"Ca": "6 F (4 at 2.23, 1 at 2.34 and 1 at 2.36 Å) [CaF₆ octahedron, angles 76 to 101°; 1 more F at 2.85 Å]", "Pa": "8 F (4 at 2.20 and 4 at 2.21 Å) [PaF₈ square antiprism]", "F1": "2 F at 1.70 Å (180° apart)", "F2": "1 F at 1.70 Å and 2 Ca at 2.34 and 2.36 Å", "F3": "1 Pa at 2.20 Å and 1 Ca at 2.23 Å", "F4": "1 Pa at 2.21 Å and 1 Ca at 2.23 Å"}, "lowest_mixture_of_other_formulas": [{"formula": "CaF2", "space_group": "Fm-3m", "share_of_atoms": 0.429, "formation_energy_eV_per_atom": -4.245, "structure_is_from": "the Materials Project"}, {"formula": "PaF5", "space_group": "I-42d", "share_of_atoms": 0.429, "formation_energy_eV_per_atom": -4.028, "structure_is_from": "our own calculations"}, {"formula": "F2", "space_group": "C2/c", "share_of_atoms": 0.143, "formation_energy_eV_per_atom": -0.048, "structure_is_from": "the Materials Project"}], "energy_above_that_mixture_meV_per_atom": 50}, "structure": {"cell": {"a": 8.433, "b": 10.371, "c": 11.049}, "sites": [["Ca", "8j", 0.2082, 0.2839, 0], ["Pa", "4a", 0, 0, 0.25], ["F", "4d", 0.5, 0, 0], ["F", "8j", 0.0593, 0.6564, 0], ["F", "16k", 0.1006, 0.1588, 0.1418], ["F", "16k", 0.1914, 0.0802, 0.3634]], "relaxed_in": "r²SCAN", "before_relaxation": {"source": "a calculated one from the Alexandria database", "space_group": "Ibam", "cell": {"a": 8.558, "b": 10.435, "c": 11.135}, "sites": [["Ca", "8j", 0.2076, 0.2844, 0], ["Pa", "4a", 0, 0, 0.25], ["F", "4d", 0.5, 0, 0], ["F", "8j", 0.0589, 0.6574, 0], ["F", "16k", 0.1, 0.1588, 0.142], ["F", "16k", 0.1897, 0.0803, 0.3631]]}}, "notes_on_the_results": {"notes": ["Through its 6 F, Ca shares corners with 2 Ca (Ca–F–Ca 131°) and 4 Pa. Through its 8 F, Pa shares corners with 8 Ca.", "The relaxed crystal is itself among the listed phases, one from Alexandria.", "No moments survive from a start with parallel spins.", "The band gap is direct, at the zone-boundary point k = (0, 0, 1). The conduction bands are as low at Γ, to within 0.01 eV. Here k is in the reciprocal axes of the conventional cell."]}, "run_times": {"relaxation_and_ground_state": ["The learned potential PET-MAD, first guess at the structure, which DFT may not use (28 atoms): 18 s on 4 vCPUs (AMD EPYC).", "r²SCAN single point, 2 runs (28 atoms): 20 s (16 k-points) and 32 s (3×3×3 k-mesh, spin-polarised) on 4 vCPUs (Intel Xeon).", "r²SCAN relaxation, 3 runs (28 atoms): from 18 s (96 k-points, 2 steps) to 20 s (3×3×3 k-mesh, 7 steps) on 16 vCPUs (Intel Xeon), summing to 58 s.", "r²SCAN single point with band energies (28 atoms, 3×3×3 k-mesh, bands at 43 k-points): 26 s on 16 vCPUs (Intel Xeon).", "r²SCAN single point with band energies (28 atoms, 3×3×3 k-mesh, bands at 8 k-points): 26 s on 4 vCPUs (Intel Xeon).", "r²SCAN+SOC single point with band energies (28 atoms, 16 k-points, bands at 11 k-points): 33 s on 16 vCPUs (Intel Xeon).", "Together these used 38 vCPU-minutes."]}}